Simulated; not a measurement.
{"formula": "Ba2LaFe3O8", "space_group": "P4/mmm", "property": "Bader charges", "method": {"name": "r²SCAN+U (U = 2.5 eV on Fe), with Bader's analysis of the density", "program": "our DFT code", "known_error": "In our tests on over 100 crystals, our DFT code's and VASP's mean charges of an element differed by 0.01 e in the median, and by about 0.3 e at most, in perchlorates, where our DFT code's match a calculation with all the electrons."}, "notes": ["Sites are numbered by element in the order of the structure's list, and are given only where an element's atoms differ by 0.05 e or more.", "A Bader charge is not an oxidation state: in a salt it's usually smaller, and in an alloy it also counts how the atoms share the space.", "Our own script averages the atoms' charges, and gives any maximum of the density on a bond between two like atoms of a non-metal or metalloid to those atoms.", "The remaining notes are on the crystal's structure and ground state.", "In our tests on oxides, the gap in r²SCAN with a U missed measured ones by 0.5 eV on average, and was about as often too wide as too narrow.", "r²SCAN+U can choose the wrong magnetic order, or give one to a crystal that really has none."], "values": {"mean_charges_e": {"Ba": 1.56, "La": 2.14, "Fe": 1.8, "O": -1.33}, "charges_of_unlike_sites_e": {"Fe1": 1.88, "Fe2": 1.76, "O1": -1.34, "O2": -1.29, "O3": -1.35}, "mean_basin_volumes_Å3": {"Ba": 21.5, "La": 17.2, "Fe": 8.6, "O": 12.9}}, "structure": {"cell": {"a": 3.978, "c": 11.975}, "sites": [["Ba", "2g", 0, 0, 0.3411], ["La", "1a", 0, 0, 0], ["Fe", "1d", 0.5, 0.5, 0.5], ["Fe", "2h", 0.5, 0.5, 0.1685], ["O", "2e", 0, 0.5, 0.5], ["O", "2h", 0.5, 0.5, 0.3213], ["O", "4i", 0, 0.5, 0.1279]], "relaxed_in": "r²SCAN+U (U = 2.5 eV on Fe)", "starting_structure": "a guess, made by putting other elements into another crystal's structure, and relaxing or resizing it with learned potentials"}, "ground_state": {"method": "r²SCAN+U", "program": "our DFT code", "energy_above_hull_meV_per_atom": 3, "magnetic_order": "antiferromagnetic"}, "run_times": {"this_property": ["Our DFT code, r²SCAN+U single point with Bader charges (28 atoms, 100 k-points, spin-polarised): 43 s on 16 vCPUs (AMD EPYC)."]}}